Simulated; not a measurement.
{"formula": "C8H8N2O4S2", "space_group": "P2_1/c", "property": "relaxed structure and formation energy", "method": {"name": "r²SCAN+rVV10", "program": "dft", "known_error": "On molecular and organic crystals with hydrogen in our tests, none with a Hubbard U, it put 14 formation energies 0.1 eV per atom below their measured enthalpies, and made volumes 5% too small, on average. Its competing phases and elements may have used any of our builds. Put on one zero, their energies agreed within 0.13 meV per atom in nine of ten, but about one magnetic run in fifty ended in another state."}, "notes": ["The hull is built from a list of measured and predicted phases of these elements, in the same method. Most of those were relaxed by a learned potential and then loosely by DFT, which in a few left the potential's cell as it was.", "The formation energy leaves out zero-point energy, which matters with so much hydrogen.", "The cohesive energy is relative to free atoms, and not to free molecules.", "An organic compound can lie far above the hull and still keep, since its bonds change only over high barriers.", "The groups are judged by their atoms' distances, and leave out bonds to metals.", "A label such as C1 counts that element's sites, in the structure's order.", "The formation energy is relative to graphite, H₂ molecules, O₂ molecules, N₂ molecules and orthorhombic S₈.", "Our list of phases has no other structure of this formula, so none was compared.", "In a crystal of molecules, the gap in r²SCAN+rVV10 was typically 35 to 45% narrower than by G₀W₀ in our tests."], "caution": "Some of these results are doubtful; see the notes after them.", "values": {"formation_energy_eV_per_atom": -0.333, "energy_above_hull_meV_per_atom": 242, "cohesive_energy_eV_per_atom": 4.81, "band_gap_eV": 3.04, "gap_is_direct": false, "least_direct_gap_eV": 3.07, "density_g_per_cm3": 1.71, "volume_Å3_per_atom": 10.51, "magnetic_order": "none", "covalent_groups_of_non_metals_per_formula_unit": {"C8H8N2O4S2": 1}, "dimensions_of_bonding": 0, "is_polar": false, "nearest_neighbours_Å": {"C–H": 1.09, "C–O": 1.21, "C–N": 1.37, "C–S": 1.63}, "neighbours": {"C1": "2 H at 1.09 Å (109° apart), 1 N at 1.45 Å and 1 C at 1.53 Å (N–C–C 110°)", "C2": "1 O at 1.35 Å, 1 N at 1.37 Å (O–C–N 109°) and 1 S at 1.63 Å", "C3": "1 O at 1.21 Å, 1 N at 1.38 Å and 1 C at 1.50 Å", "C4": "2 H at 1.09 Å (110° apart), 1 O at 1.44 Å and 1 C at 1.50 Å (O–C–C 104°)", "H1, H2, H3 and H4": "1 C at 1.09 Å", "O1": "2 C at 1.35 and 1.44 Å (110° apart)", "O2": "1 C at 1.21 Å", "N": "3 C (1 at 1.37, 1 at 1.38 and 1 at 1.45 Å)", "S": "1 C at 1.63 Å"}, "lowest_mixture_of_other_formulas": [{"formula": "(NH4)2SO4", "space_group": "Pna2_1", "share_of_atoms": 0.625, "formation_energy_eV_per_atom": -0.92, "structure_is_from": "the Materials Project"}, {"formula": "C", "share_of_atoms": 0.333}, {"formula": "S", "share_of_atoms": 0.042}], "energy_above_that_mixture_meV_per_atom": 242}, "measured": ["The calculation began from the structure of COD 2217465 (Ge et al., Acta Crystallographica E, 2008, doi:10.1107/S1600536807057157).", "Measured: volume 11.02 Å³/atom (293 K, diffraction)."], "structure": {"cell": {"a": 6.976, "b": 12.026, "c": 6.218, "beta": 104.82}, "sites": [["C", "4e", 0.0096, 0.0633, 0.0052], ["C", "4e", 0.0661, 0.1336, 0.6466], ["C", "4e", 0.3358, 0.1105, 0.9401], ["C", "4e", 0.4039, 0.1499, 0.7435], ["H", "4e", 0.0806, 0.0902, 0.1743], ["H", "4e", 0.1346, 0.6034, 0.5505], ["H", "4e", 0.4834, 0.2288, 0.775], ["H", "4e", 0.4949, 0.0874, 0.6888], ["O", "4e", 0.2224, 0.1655, 0.572], ["O", "4e", 0.4317, 0.0918, 0.1282], ["N", "4e", 0.1324, 0.1006, 0.864], ["S", "4e", 0.1622, 0.6362, 1.007]], "relaxed_in": "r²SCAN+rVV10", "before_relaxation": {"source": "a measured one from the Crystallography Open Database", "space_group": "P2_1/c", "cell": {"a": 6.285, "b": 12.325, "c": 7.08, "beta": 105.22}, "sites": [["C", "4e", 0.0096, 0.0612, 0.0081], ["C", "4e", 0.0626, 0.1327, 0.6543], ["C", "4e", 0.3323, 0.1098, 0.9422], ["C", "4e", 0.3954, 0.1495, 0.7477], ["H", "4e", 0.0884, 0.0818, 0.1401], ["H", "4e", 0.1359, 0.5937, 0.5219], ["H", "4e", 0.4752, 0.2174, 0.7764], ["H", "4e", 0.495, 0.0966, 0.7159], ["O", "4e", 0.2149, 0.1648, 0.5792], ["O", "4e", 0.4269, 0.0914, 0.1269], ["N", "4e", 0.1306, 0.0992, 0.8674], ["S", "4e", 0.1613, 0.6359, 0.9961]]}}, "notes_on_the_results": {"notes": ["DFT reaches this structure both by itself and after a learned potential has taken the relaxation's first steps. No distortion of lower symmetry was looked for, except any that an order of spins or orbitals brings, so the crystal may be unstable against one.", "The crystal's relaxation moved far from the starting structure.", "Its cell's c ends 12% shorter than in the measured structure from which it began. The calculation leaves out thermal and zero-point expansion.", "The strongest bonds, judged by their lengths, form separate C₈H₈O₄N₂S₂ groups, and the shortest contact between those is H–O at 2.33 Å. Between atoms other than H it is C–O at 2.98 Å.", "No moments survive from a start with parallel spins.", "The band gap is indirect, from a point near k = (0.38, 0, −0.25) to the zone-boundary point k = (0.5, 0, 0). The least direct gap lies at the zone-boundary point k = (0.5, 0, 0). Here k is in the reciprocal axes of the conventional cell."]}, "run_times": {"relaxation_and_ground_state": ["The learned potential PET-MAD, first guess at the structure, which DFT may not use (48 atoms): 37 s on 4 vCPUs (AMD EPYC).", "r²SCAN+rVV10 single point, 2 runs (48 atoms, 18 k-points, spin-polarised): 13 s each on 16 vCPUs (AMD EPYC).", "r²SCAN+rVV10 relaxation, 4 runs (48 atoms): from 14 s (12 k-points, 9 steps) to 42 s (90 k-points, 2 steps) on 16 vCPUs, summing to 96 s.", "r²SCAN+rVV10 single point with band energies, 2 runs (48 atoms, 18 k-points): 13 s (bands at 31 k-points) and 17 s (bands at 79 k-points) on 16 vCPUs (AMD EPYC).", "Together these used 43 vCPU-minutes."]}}